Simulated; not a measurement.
{"property": "core-level binding energies and their shifts (XPS)", "surface": "bare TiN(100)", "species": "What this step leaves on the surface.", "step": "Dissociative adsorption, on bare TiN(100): W(CO)₆ dissociates at its bond to CO", "equation": "W(CO)₆ → W(CO)₅* + CO*", "notation": "A star marks what is bound to the surface. CO is carbonyl.", "molecules": ["W(CO)₆, hexacarbonyltungsten"], "structure_from": "r²SCAN+rVV10 in our DFT code relaxed it, after a search with a learned potential. In that functional the step's energy is -2.57 eV, where a negative one is downhill. That doesn't show that the step occurs, and the product may have lower forms.", "series": ["Core levels after a step on several surfaces: W(CO)₆ dissociates at its bond to CO, changing the surface", "Core levels after a step on bare TiN(100): WL₆ dissociates at its bond to L, changing the ligand L"], "slab": "The slab was cut from the bulk crystal, with 4 atomic layers. The lowest 2 are held at the bulk's places. Here its cell has 52 Ti, 52 N, W, 6 C and 6 O in all, on 1.16 nm², which makes 0.86 of the added species per nm².", "definition": "A binding energy is the energy that takes one electron out of that atom's core shell, with the other electrons relaxed and the nuclei held, as in the main line of an X-ray photoelectron spectrum (XPS). It counts from the Fermi level. For a shift from a gas, the clean face's work function is added. A shift is this line less the other, so that a positive one is a higher binding energy. Its initial-state part is the change in the depth of the shell's Kohn–Sham level without a hole, and its final-state part is the rest, which is negative where the hole is better screened. Satellites, multiplets and vibrations are left out.", "method": "Plane-wave PAW DFT in VASP 6.6.1, in r²SCAN, RPBE and PBEsol, all on that one structure, with a cutoff of 450 eV, real-space projectors, Gaussian smearing of 0.15 eV, a Γ-centred 3×3 mesh, and the Coulomb kernel cut off across the vacuum. The PAW files are Ti_sv, N_GW, W_sv_GW, C and O. Each energy is the difference of two self-consistent total energies, with and without the hole (ΔSCF). The hole is spherical and has no spin, and the rest of the core is frozen. The runs have no spin. The electron goes to the Fermi level. Our own classical correction, for a charge and its mirror image with the calculated dipole, takes out the repulsion of the hole's periodic images. Charges are Bader's, from critic2, and count the hole's own. They're only a rough guide to a shift, since a hole makes its atom's basin swell, and the border between two atoms of one element moves easily. So a species' gain of Bader electrons overstates what the hole draws from the slab, most of all where its atom is bonded to the surface. A bond here is a distance within about 0.4 Å of the sum of two covalent radii.", "scale": "The calculation gives only differences, so each functional is made to match one measured line of each element, which no shift depends on: W 4f7/2 at 31.4 eV from the Fermi level in tungsten (as given by the X-Ray Data Booklet); O 1s at 539.9 eV in H2O gas (as given by Ozaki et al., 2016); C 1s at 290.84 eV in CH4 gas (as given by Wang and Chong, 2025); Ti 2p3/2 at 453.8 eV from the Fermi level in titanium (as given by the X-Ray Data Booklet); N 1s at 405.52 eV in NH3 gas (as given by Jana and Herbert, 2023).", "known_errors": "Our lab check was on faces of metals, clean and with atoms or small molecules. r²SCAN missed 19 measured shifts of the substrate's own top atoms by 0.07 eV on average, or 20% of their mean size (RPBE by 0.06 eV and PBEsol by 0.06 eV), and by 0.1 at most, and had the right sign in 15 of the 15 of 0.2 eV or more. It missed 34 binding energies by 0.20 eV on average, or 0.05% (RPBE by 0.26 eV and PBEsol by 0.27 eV), and by 0.7 at most. In a change of those from one species or surface to another it missed by 0.29 eV, or 23% of the changes' mean size. That met our own marks. It had no case like this one, with such a species on this sort of substrate, so these values' errors may be larger. A transition metal's own line in a compound is less sure: r²SCAN missed 6 measured shifts of Ti, Cr, Fe and Co between gases by 0.45 eV on average, or 18% (HSE06 by 0.30 eV). The scale of W and Ti is set in a metallic crystal, and carries over to other materials less well. On such scales r²SCAN's binding energies of gases were off from measurements by -0.1 to +0.1 eV for Sn, -1.2 to -0.3 eV for Ti, -1.1 to -0.3 eV for Cr, +0.3 to +0.4 eV for Fe and +0.2 to +0.9 eV for Co (at most 0.3%), and no other element was tested. A distance between such a line and another element's has that error too, and shifts between like compounds should be surer. On the molecules by which we chose the PAW files, r²SCAN's shifts differed on average from those of all-electron PySCF, whose whole core relaxes, by 0.07 eV for W (1%; 4 molecules; 0.03 eV in the final-state part alone), 0.03 eV for O (2%; 8 molecules; 0.05 eV in the final-state part alone), 0.05 eV for C (1%; 10 molecules; 0.03 eV in the final-state part alone), 0.09 eV for Ti (3%; 3 molecules; 0.10 eV in the final-state part alone) and 0.04 eV for N (1%; 8 molecules; 0.02 eV in the final-state part alone). In tests on Al, Cu or Ru, a line moved by 0.02 eV on average and 0.07 at most with the holes twice as far apart, at the same coverage (6 holes, in PBEsol); by 0.01 eV on average and 0.02 at most with a finer k-mesh (6 holes, in PBEsol); by 0.04 eV on average and 0.14 at most with a cutoff of 600 eV and exact projectors (6 holes, in r²SCAN). At the top of a tall species the holes' distance moved one by 0.11 eV. No thicker slab of a metal was tested. No shift of a surface species from a free molecule was checked against measurements, and such a one also has the error of the face's vacuum level. The lines are for this coverage, and include the field of the species in the other cells. In three PBEsol tests outside metals, a quarter of the coverage moved a line by 0.14 to 0.37 eV, or 14 to 27% of the species' change to the vacuum level. A line also depends on its structure: bonds 0.02 Å shorter moved one molecule's Hf 4f by 0.22 eV.", "doubts_on_the_structure": ["The program warned of the electronic state or energy of the path's end (density in vacuum)."], "substrate": {"about": "Its own lines are of a hole in a supercell of 128 atoms of the bulk crystal, at the slab's calculated lattice. The scales' crystals have lattices of their own, so even a pure metal's line can differ a little from the one that sets its scale.", "binding_energy_eV": {"Ti 2p3/2": {"r²SCAN": 454.73, "RPBE": 454.75, "PBEsol": 454.76}, "N 1s": {"r²SCAN": 397.22, "RPBE": 397.22, "PBEsol": 397.43}}, "clean_face's_work_function_eV": {"r²SCAN": 2.71, "RPBE": 2.63, "PBEsol": 2.91}, "work_function_with_the_species_in_r²SCAN_eV": 4.57}, "lines": [{"line": "W 4f7/2", "atom": "W1", "which_is": "W in C5O5W, bonded to 5 C, and to Ti of the surface", "atoms_like_it_with_itself": 1, "bond_lengths_ang": {"C": [1.98, 1.98, 1.98, 1.98, 2.03], "surface Ti": [3.21]}, "height_over_the_clean_face's_outermost_heavy_atom_ang": 3.2, "binding_energy_eV": {"r²SCAN": 31.32, "RPBE": 31.23, "PBEsol": 31.15}, "in_r²SCAN": {"bader_charge_without_and_with_the_hole_e": [1.38, 1.05], "species'_gain_of_bader_electrons_with_the_hole": 0.64, "correction_for_the_hole's_images_already_included_eV": -0.04}}, {"line": "O 1s", "atom": "O2", "which_is": "O in C5O5W, bonded to C, and to Ti of the surface", "atoms_like_it_with_itself": 4, "bond_lengths_ang": {"C": [1.19], "surface Ti": [2.21]}, "height_over_the_clean_face's_outermost_heavy_atom_ang": 2.1, "binding_energy_eV": {"r²SCAN": 532.94, "RPBE": 532.75, "PBEsol": 532.87}, "in_r²SCAN": {"bader_charge_without_and_with_the_hole_e": [-1.26, -0.79], "species'_gain_of_bader_electrons_with_the_hole": 0.66, "correction_for_the_hole's_images_already_included_eV": -0.02}}, {"line": "C 1s", "atom": "C3", "which_is": "C in CO, bonded to O, and to Ti of the surface", "atoms_like_it_with_itself": 1, "bond_lengths_ang": {"O": [1.13], "surface Ti": [2.18]}, "height_over_the_clean_face's_outermost_heavy_atom_ang": 2.1, "binding_energy_eV": {"r²SCAN": 285.9, "RPBE": 285.7, "PBEsol": 285.95}, "in_r²SCAN": {"bader_charge_without_and_with_the_hole_e": [0.95, 0.28], "species'_gain_of_bader_electrons_with_the_hole": 1.13, "correction_for_the_hole's_images_already_included_eV": 0.0}}, {"line": "O 1s", "atom": "O4", "which_is": "O in CO, bonded to C", "atoms_like_it_with_itself": 1, "bond_lengths_ang": {"C": [1.13]}, "height_over_the_clean_face's_outermost_heavy_atom_ang": 3.2, "binding_energy_eV": {"r²SCAN": 533.23, "RPBE": 533.11, "PBEsol": 533.19}, "in_r²SCAN": {"bader_charge_without_and_with_the_hole_e": [-1.11, -0.73], "species'_gain_of_bader_electrons_with_the_hole": 1.05, "correction_for_the_hole's_images_already_included_eV": 0.0}}, {"line": "C 1s", "atom": "C5", "which_is": "C in C5O5W, bonded to O and W", "atoms_like_it_with_itself": 5, "bond_lengths_ang": {"O": [1.19], "W": [1.98]}, "height_over_the_clean_face's_outermost_heavy_atom_ang": 2.7, "binding_energy_eV": {"r²SCAN": 285.77, "RPBE": 285.56, "PBEsol": 285.77}, "in_r²SCAN": {"bader_charge_without_and_with_the_hole_e": [0.64, -0.06], "species'_gain_of_bader_electrons_with_the_hole": 0.88, "range_of_the_like_atoms'_initial-state_shifts_from_this_one_eV": [-0.34, 0.01], "correction_for_the_hole's_images_already_included_eV": -0.01}}, {"line": "O 1s", "atom": "O6", "which_is": "O in C5O5W, bonded to C", "atoms_like_it_with_itself": 1, "bond_lengths_ang": {"C": [1.15]}, "height_over_the_clean_face's_outermost_heavy_atom_ang": 6.4, "doubt": "The hole draws much of an electron from the slab, although it lies over 4 Å above the surface. That state may be weak in a spectrum, whose main line would then lie higher.", "binding_energy_eV": {"r²SCAN": 532.7, "RPBE": 532.56, "PBEsol": 532.61}, "in_r²SCAN": {"bader_charge_without_and_with_the_hole_e": [-1.13, -0.73], "species'_gain_of_bader_electrons_with_the_hole": 0.75, "correction_for_the_hole's_images_already_included_eV": -0.09}}, {"line": "Ti 2p3/2", "atom": "Ti7", "which_is": "surface Ti bonded to 5 N, and to C of the species", "atoms_like_it_with_itself": 1, "bond_lengths_ang": {"N": [2.11, 2.12, 2.13, 2.14, 2.14], "species C": [2.18]}, "height_over_the_clean_face's_outermost_heavy_atom_ang": -0.1, "binding_energy_eV": {"r²SCAN": 454.64, "RPBE": 454.66, "PBEsol": 454.66}, "shifts": [{"from": "the substrate's own line", "eV": {"r²SCAN": -0.08, "RPBE": -0.09, "PBEsol": -0.09}, "initial-state_part_in_r²SCAN_eV": -0.1, "final-state_part_in_r²SCAN_eV": 0.02}], "in_r²SCAN": {"bader_charge_without_and_with_the_hole_e": [1.81, 1.45], "correction_for_the_hole's_images_already_included_eV": 0.0}}, {"line": "Ti 2p3/2", "atom": "Ti8", "which_is": "surface Ti bonded to 5 N, and to O of the species", "atoms_like_it_with_itself": 4, "bond_lengths_ang": {"N": [2.07, 2.1, 2.12, 2.12, 2.13], "species O": [2.21]}, "height_over_the_clean_face's_outermost_heavy_atom_ang": -0.1, "binding_energy_eV": {"r²SCAN": 454.97, "RPBE": 454.95, "PBEsol": 454.94}, "shifts": [{"from": "the substrate's own line", "eV": {"r²SCAN": 0.24, "RPBE": 0.19, "PBEsol": 0.19}, "initial-state_part_in_r²SCAN_eV": 0.33, "final-state_part_in_r²SCAN_eV": -0.09}], "in_r²SCAN": {"bader_charge_without_and_with_the_hole_e": [1.9, 1.52], "correction_for_the_hole's_images_already_included_eV": 0.0}}, {"line": "Ti 2p3/2", "atom": "Ti9", "which_is": "surface Ti bonded to 5 N, and to W of the species", "atoms_like_it_with_itself": 1, "bond_lengths_ang": {"N": [2.1, 2.12, 2.13, 2.13, 2.13], "species W": [3.21]}, "height_over_the_clean_face's_outermost_heavy_atom_ang": 0.0, "binding_energy_eV": {"r²SCAN": 455.02, "RPBE": 454.97, "PBEsol": 454.96}, "shifts": [{"from": "the substrate's own line", "eV": {"r²SCAN": 0.29, "RPBE": 0.22, "PBEsol": 0.21}, "initial-state_part_in_r²SCAN_eV": 0.36, "final-state_part_in_r²SCAN_eV": -0.07}], "in_r²SCAN": {"bader_charge_without_and_with_the_hole_e": [1.83, 1.45], "correction_for_the_hole's_images_already_included_eV": 0.0}}], "agreement_of_the_functionals": {"shifts_whose_sign_they_agree_on": 2, "shifts_whose_sign_they_disagree_on": 0, "other_shifts_within_0.1_eV_of_zero_in_one_or_more": 1, "their_mean_span": "0.05 eV, or 24% of the shifts' mean size"}, "clean_face's_top_atoms'_binding_energies_in_r²SCAN_eV": ["Ti bonded to 5 N, 0.2 Å deep: 454.80", "Ti bonded to 6 N, 2.2 Å deep: 454.55"], "structure": {"about": "In Å, with z along the outward normal. The atoms with lines are numbered, and the rest of the species and the slab's nearest atoms follow.", "cell_ang": [[10.77, 0.0, 0.0], [0.0, 10.77, 0.0], [0.0, 0.0, 23.0]], "atoms": ["W1 0.00 0.00 0.00", "O2 1.67 2.44 -1.07", "C3 -0.85 4.27 -1.10", "O4 -0.86 4.37 0.03", "C5 1.07 1.57 -0.54", "O6 0.00 0.00 3.17", "Ti7 -0.83 4.17 -3.27", "Ti8 1.68 2.51 -3.28", "Ti9 0.00 0.02 -3.21", "C 1.58 -1.05 -0.54", "O 2.46 -1.64 -1.08", "C -1.05 -1.58 -0.54", "O -1.64 -2.47 -1.08", "C 0.00 0.00 2.03", "C -1.59 1.04 -0.54", "O -2.48 1.62 -1.07", "N 1.65 2.49 -5.35", "N 3.74 2.92 -3.25", "N -0.41 2.08 -3.27", "N -0.83 4.15 -5.39", "N 0.00 0.02 -5.33", "N 1.27 4.59 -3.25", "N 2.09 0.43 -3.27", "N -1.25 6.24 -3.26", "N 0.42 -2.07 -3.27", "N -2.09 -0.40 -3.27", "N -2.93 3.75 -3.25", "Ti -1.67 -2.49 -3.29", "Ti 2.50 -1.65 -3.29", "Ti -2.51 1.68 -3.28", "Ti -2.87 3.73 -5.36", "Ti 1.22 4.55 -5.36", "Ti -1.24 6.22 -5.36", "Ti -0.42 2.09 -5.34", "Ti 3.71 2.91 -5.39", "Ti 2.04 0.42 -5.37", "Ti 3.31 4.99 -3.38", "Ti 4.14 0.84 -3.38", "Ti 0.83 6.65 -3.37", "Ti -3.33 5.82 -3.37"]}, "run_times": ["the ground state of a slab in VASP, in PBEsol and then RPBE and then r²SCAN (117 atoms): 3,790 s on 16 vCPUs (AMD EPYC).", "a core hole of a slab in VASP, in PBEsol and then RPBE and then r²SCAN, 9 runs (117 atoms): 2,760 to 5,166 s each on 16 vCPUs (AMD EPYC, Intel Xeon)."]}